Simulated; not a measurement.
{"formula": "Mn4CoRu3", "space_group": "P4/mmm", "property": "Mössbauer parameters", "of": {"nucleus": "99Ru"}, "method": {"name": "r²SCAN", "program": "dft", "known_error": "In our tests its isomer shifts missed 11 measured ones by 0.06 mm/s on average, of a range of 1.9."}, "notes": ["The parameters are for atoms at rest. Velocities are for the γ ray of 89.4 keV. The coupling is eQVzz, for the excited level's tabulated quadrupole moment Q of +231 mb (Stone, IAEA, INDC(NDS)-0833, 2021). A site's number counts its element's sites in the structure's order.", "The hyperfine field rests on the calculated magnetic order, leaves out its orbital and dipolar parts, which can be as large, and isn't given as a value. In our tests on two oxides, with parallel spins, it was 0.9 and 2.9 times the measured one.", "The isomer shift is against Ru metal, from the density at the nucleus by a straight line that is fitted to the measured shifts of 11 sites. Four of those are complex ions, which we calculated in salts of our own choice. We haven't compared this nucleus's calculated couplings with measured ones.", "The gradients are those of the magnetic state, whose order, uneven filling of the orbitals or slight distortion can give a site a gradient or an asymmetry that the structure's symmetry forbids.", "The remaining notes are on the crystal's structure and ground state.", "r²SCAN puts the magnetic metals Cr, Fe and Co too low in energy beside many of their compounds, so one that has been made can seem unstable, most of all where that element is among its competing phases.", "r²SCAN can give a metal moments that are too large, or that the real one lacks, and can choose the wrong order.", "r²SCAN's large moments on Mn made several metals' volumes over 5% too large in our tests."], "values": {"sites": {"Ru1": {"isomer_shift_mm_per_s": -0.08, "quadrupole_coupling_mm_per_s": 0.11, "Vzz_1e21_V_per_m2": 1.37, "asymmetry": 0, "Vzz_axis": "along c", "contact_hyperfine_field_T": null}, "Ru2": {"isomer_shift_mm_per_s": -0.06, "quadrupole_coupling_mm_per_s": -0.02, "Vzz_1e21_V_per_m2": -0.21, "asymmetry": 0, "Vzz_axis": "along c", "contact_hyperfine_field_T": null}}, "mean_isomer_shift_mm_per_s": -0.07}, "structure": {"cell": {"a": 2.95, "c": 11.946}, "sites": [["Mn", "2g", 0, 0, 0.1155], ["Mn", "2g", 0, 0, 0.3727], ["Co", "1c", 0.5, 0.5, 0], ["Ru", "1d", 0.5, 0.5, 0.5], ["Ru", "2h", 0.5, 0.5, 0.2463]], "relaxed_in": "r²SCAN", "starting_structure": "a calculated one from the Alexandria database"}, "ground_state": {"method": "r²SCAN", "program": "dft", "energy_above_hull_meV_per_atom": 26, "magnetic_order": "ferromagnetic"}, "notes_on_the_results": {"notes": ["At Ru1 the calculation gives a contact hyperfine field of −46.0 T, counted as positive along the crystal's net spin moment.", "At Ru2 the calculation gives a contact hyperfine field of −44.1 T, counted as positive along the crystal's net spin moment.", "By Löwdin's projections, Ru1's d orbitals hold 7.48 electrons, and dxy + dx²−y² − (dxz + dyz)/2 − dz² is +0.01, with z along the axis of Vzz; Ru2's d orbitals hold 7.44 electrons, and dxy + dx²−y² − (dxz + dyz)/2 − dz² is −0.02, with z along the axis of Vzz. These counts move charge from anions to cations, so they compare only between sites with like neighbours, and to about 0.03 electron. A positive imbalance makes Vzz more positive, but uneven p orbitals, which aren't counted, often outweigh it."]}, "run_times": {"this_property": ["r²SCAN single point with electric field gradients, 2 runs (8 atoms, spin-polarised): 52 s (1,800 k-points) and 79 s (3,920 k-points) on 16 vCPUs (Intel Xeon).", "r²SCAN single point (8 atoms, 1,152 k-points, spin-polarised): 2.5 min on 4 vCPUs (Intel Xeon).", "Together these used 45 vCPU-minutes."]}}